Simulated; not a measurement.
{"formula": "AgGaGeSe4", "space_group": "I-4", "property": "large polarons", "method": {"name": "r²SCAN+rVV10, by Fröhlich's model and Feynman's solution of it, from the band masses, the Born charges and the vibrations at Γ, with the response to a field in r²SCAN", "program": "dft", "known_error": "In our tests on six simple semiconductors and halides, the electrons' coupling lay within 20% of the value that follows from measurements in five (listed by Devreese, arXiv:cond-mat/0004497) and was half of it in CuCl (whose measured phonon we took from memory), and holes, edges of d or f bands and compounds of Pb, Bi or Po weren't tested."}, "notes": ["Spin–orbit coupling is left out. Where an edge is made of the levels of Se, other than s levels, it can change that carrier's mass severalfold, and the other values change with the mass.", "Masses are in electron masses, at the polar phonons' energy from each band edge, and α is the Fröhlich coupling. The model leaves out short-range forces, which can trap a carrier whatever its α.", "Here k is in the reciprocal vectors of the cell that is given.", "The remaining notes are on the crystal's structure and ground state.", "r²SCAN+rVV10 puts Cu's and Ag's filled d levels too high, so such a compound's gap is typically 0.6 to 1.1 eV too narrow, and can close."], "caution": "The crystal's structure or ground state is in some doubt; see the notes after the results.", "values": {"electron_frohlich_coupling": 0.422, "electron_polaron_binding_meV": 10, "electron_polaron_mass_m_e": 0.23, "hole_frohlich_coupling": 1.15, "hole_polaron_binding_meV": 28, "hole_polaron_mass_m_e": 1.8, "mean_longitudinal_polar_phonon_meV": 24}, "structure": {"cell": {"a": 5.887, "c": 10.25}, "sites": [["Ag", "2a", 0, 0, 0], ["Ga", "2b", 0, 0, 0.5], ["Ge", "2c", 0, 0.5, 0.25], ["Se", "8g", 0.2343, 0.2349, 0.3615]], "relaxed_in": "r²SCAN+rVV10", "starting_structure": "a calculated one from the Alexandria database"}, "ground_state": {"method": "r²SCAN+rVV10", "program": "dft", "energy_above_hull_meV_per_atom": 8, "magnetic_order": "none"}, "notes_on_the_results": {"notes": ["ε∞ is 7.26 and ε₀ is 9.87, and 1/ε∞ − 1/ε₀, as a mean over directions, is 0.0364. The longitudinal polar modes that screen most lie between 6 and 36 meV. One mean stands for them only roughly.", "Electrons, at Γ: the conductivity mass is 0.21, and α uses ⟨√m⟩² = 0.22. Summed over the polar modes, α is 0.42, and with a mean phonon of 24 meV the length √(ħ/2mω) is 26.9 Å. The polaron is bound by 10.2 meV, and its mass is 0.23.", "Holes, at a point near k = (0.63, 0.11, 0): the conductivity mass is 1.4, and α uses ⟨√m⟩² = 1.6. Summed over the polar modes, α is 1.15, and with a mean phonon of 24 meV the length √(ħ/2mω) is 9.8 Å. The polaron is bound by 28.3 meV, and its mass is 1.8. With the band's anisotropy, the coupling is taken to add to the polaron's mass as α = 1.42 would in a round band. By direction and band, the masses run from about 0.65 to 3.2 or more, so one mass stands for them only roughly. At 0.36 Å⁻¹ from this edge the band is still within 0.05 eV of it, where even the heaviest fitted mass would put it 0.15 eV away. So the band is flatter along that way than the model takes it to be, or has another valley there, and these carriers' values are rough. Another valley at Γ, 0.05 eV further from the gap, is left out.", "The remaining notes are on the crystal's structure and ground state.", "The crystal lies 8 meV per atom above another structure of this formula, one from our own calculations in space group I-4 too but with its atoms arranged differently."]}, "run_times": {"this_property": ["r²SCAN+rVV10 finite-difference Γ-point phonons with their ground state (7 atoms, 5×5×5 k-mesh): 54 s on 16 vCPUs (Intel Xeon).", "r²SCAN DFPT permittivity and Born charges with their ground state (7 atoms, 5×5×5 k-mesh, further k-points of its own for the field's response): 17 s on 16 vCPUs (AMD EPYC).", "r²SCAN+rVV10 single point with band energies, 3 runs (7 atoms, 4×4×4 k-mesh): from 7 s to 34 s (both of those: bands at 3 k-points) on 4 vCPUs, summing to 53 s.", "r²SCAN+rVV10 single point with band energies (7 atoms, 4×4×4 k-mesh, bands at 197 k-points): 13 s on 16 vCPUs (AMD EPYC).", "Together these used 26 vCPU-minutes."]}}